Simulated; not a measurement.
{"material": "5 layers of InSe, stacked as AbbA BccB CaaC BccB CaaC", "series": ["5 layers of InSe: the stacking changes"], "method": "Plane-wave PAW DFT in VASP, with static nuclei and a dipole correction, for a free-standing stack. It's relaxed in r²SCAN+rVV10 at 380 eV and 9×9 k-points, and again in each of rev-vdW-DF2, optB86b-vdW and LDA, on that method's own lattice. The lattice is the lone layer's. HSE06-D3(BJ) gives single points on the r²SCAN+rVV10 structures, at 350 eV and 6×6 k-points. Levels are generalised Kohn–Sham ones, on the mesh and the lines of symmetry, or for HSE06 on its mesh and at the main method's edges and valleys. Spin–orbit coupling is left out unless it's named, and starts with spin were tried in r²SCAN+rVV10. Each layer's type of structure is assumed, and it may never have been made in that form. The stacking is chosen, and keeps its threefold symmetry. It needn't be the lowest. The FFT grids are set by hand, so that compared runs share them, and VASP warns wherever one is under its accurate size.", "definitions": "A stacking's letters are its planes' sites from the bottom, with capitals for the anions and a space between layers. Two layers are parallel if the sites run the same way from the first plane of each to its second. The binding energy is against the layers alone on the same lattice, per area of one interface, and a spacing is between the facing planes of atoms. The potential's step is the electrostatic potential in the vacuum above less that below, and so is positive where the dipole points up. An electron's vacuum level is that much higher below than above. The polarisation is the dipole per area, which is ε₀ times the step. The moved electrons are those that cross the middle of a gap as the layers are put together.", "known_errors": ["Against measurements, r²SCAN+rVV10's mean absolute error, as a share of their mean, is 16% for the steps of BN's and four dichalcogenides' parallel stacks of 2 to 6 layers (chiefly Wang et al., arXiv:2108.07659, and Cao et al., arXiv:2407.20303; 14 values, mostly too low; 18% in changes between like cases, with 13 of 16 the right way; mark met); 0.3% for hexagonal layers' lattice constants, against their bulk crystals' (11 values, mostly too high; 2.2% in changes between like cases, with 53 of 53 the right way; mark met); 1.6% for the distances between layers' middles, against their bulk crystals' (13 values, mostly too high; 3.4% in changes between like cases, with 67 of 67 the right way; mark met). The marks are our own, and were set beforehand.", "r²SCAN+rVV10's steps are 10% off measured ones in bilayers and 20% in thicker stacks, for BN and dichalcogenides. It puts MoS₂'s above those of WS₂, MoSe₂ and WSe₂, where the one study of all four puts it lowest.", "The LDA has no long-range dispersion. Its binding energies in an early sample of bilayers differ from r²SCAN+rVV10's by 34% (144 cases, mostly below, and 50% at worst).", "Band edges and gaps weren't checked against measurements. These methods' gaps, HSE06's included, are usually under a free layer's quasiparticle gap."], "doubts": ["Some of these results are doubtful; see the notes after them."], "layers": [{"layer": "InSe", "structure": "of GaSe's type", "r²SCAN+rVV10": {"own_lattice_constant_A": 4.005, "strain_percent": 0.0, "size_of_its_own_step_V": 0.0}}], "each_layer_against_the_one_below": ["parallel", "parallel", "parallel", "parallel"], "lattice_constant_A": {"r²SCAN+rVV10": 4.005, "rev-vdW-DF2": 4.035, "optB86b-vdW": 4.022, "LDA": 3.951}, "binding_energy_meV_per_A2": {"r²SCAN+rVV10": 14.89, "LDA": 10.19}, "spacings_from_the_bottom_A": {"r²SCAN+rVV10": [3.122, 3.117, 3.116, 3.122], "rev-vdW-DF2": [3.01, 3.004, 3.004, 3.01], "optB86b-vdW": [3.011, 3.008, 3.008, 3.011], "LDA": [2.869, 2.87, 2.872, 2.871]}, "potential's_step_mV": {"r²SCAN+rVV10": -1.1, "rev-vdW-DF2": -12.8, "optB86b-vdW": -14.0, "LDA": -22.1}, "methods_agree_on_its_sign": "too small to tell in some", "polarisation_pC_per_m": {"r²SCAN+rVV10": -0.01, "rev-vdW-DF2": -0.113, "optB86b-vdW": -0.124, "LDA": -0.196}, "rise_of_the_mean_potential_at_the_atoms_from_each_layer_to_the_next_mV": {"r²SCAN+rVV10": [13.1, -0.5, 2.0, -16.3], "rev-vdW-DF2": [13.0, -5.6, 10.9, -31.5], "rev-vdW-DF2 with spin–orbit coupling": [13.0, -5.6, 11.2, -31.6], "optB86b-vdW": [11.5, -6.3, 10.7, -30.2], "LDA": [6.8, -11.5, 17.9, -37.1]}, "electrons_moved_up_across_each_gap_1e12_per_cm2": {"r²SCAN+rVV10": [0.19, 0.34, -0.32, 0.45]}, "gap_eV": {"r²SCAN+rVV10": 1.097, "rev-vdW-DF2": 0.517, "rev-vdW-DF2 with spin–orbit coupling": 0.499, "optB86b-vdW": 0.593, "LDA": 0.588, "HSE06": 1.427}, "valence_and_conduction_edges_against_the_vacuum_above_eV": {"r²SCAN+rVV10": [-5.675, -4.579], "rev-vdW-DF2": [-5.59, -5.073], "rev-vdW-DF2 with spin–orbit coupling": [-5.563, -5.064], "optB86b-vdW": [-5.565, -4.971], "LDA": [-5.501, -4.913], "HSE06": [-5.879, -4.452]}, "their_places": {"r²SCAN+rVV10": ["0.09 of the way from Γ to M, with 10%, 24%, 31%, 25% and 10% on the layers from the bottom", "Γ, with 13%, 23%, 28%, 22% and 14% on the layers from the bottom"], "rev-vdW-DF2 with spin–orbit coupling": ["0.12 of the way from Γ to K, with 11%, 23%, 29%, 25% and 12% on the layers from the bottom", "Γ, with 17%, 21%, 24%, 21% and 18% on the layers from the bottom"], "HSE06": ["0.09 of the way from Γ to M, with 10%, 24%, 31%, 25% and 10% on the layers from the bottom", "Γ, with 13%, 23%, 28%, 22% and 13% on the layers from the bottom"]}, "r²SCAN+rVV10_structure": {"cell_A": [[3.4685, -2.0026, 0.0], [3.4685, 2.0026, 0.0], [0.0, 0.0, 54.0]], "fractional_positions": {"Se": "0.0000 0.0000 0.1370; 0.0000 0.0000 0.2360; 0.3333 0.3333 0.2938; 0.3333 0.3333 0.3928; 0.6667 0.6667 0.4505; 0.6667 0.6667 0.5495; 0.3333 0.3333 0.6072; 0.3333 0.3333 0.7062; 0.6667 0.6667 0.7640; 0.6667 0.6667 0.8630", "In": "0.3333 0.3333 0.1607; 0.3333 0.3333 0.2123; 0.6667 0.6667 0.3175; 0.6667 0.6667 0.3691; 0.0000 0.0000 0.4742; 0.0000 0.0000 0.5258; 0.6667 0.6667 0.6309; 0.6667 0.6667 0.6825; 0.0000 0.0000 0.7877; 0.0000 0.0000 0.8393"}}, "notes_on_the_results": {"doubts": ["At HSE06's coarser settings r²SCAN+rVV10's step is 0.2 mV, in place of -1.1, so HSE06's isn't given."]}, "run_times": ["r²SCAN+rVV10 relaxation in VASP, 3 runs (4 atoms): 139 to 314 s each on 8 vCPUs (AMD EPYC, Intel Xeon).", "r²SCAN+rVV10 relaxation in VASP (20 atoms): 2,364 s on 32 vCPUs (AMD EPYC).", "r²SCAN+rVV10 single point and bands in VASP (20 atoms): 1,036 s on 32 vCPUs (AMD EPYC).", "rev-vdW-DF2 relaxation in VASP, 2 runs (4 atoms): 170 to 180 s each on 8 vCPUs (AMD EPYC, Intel Xeon).", "rev-vdW-DF2 relaxation in VASP (20 atoms): 730 s on 16 vCPUs (AMD EPYC).", "rev-vdW-DF2 single point and bands in VASP (20 atoms): 348 s on 32 vCPUs (AMD EPYC).", "rev-vdW-DF2 single point and bands with spin–orbit coupling in VASP (20 atoms): 2,395 s on 32 vCPUs (AMD EPYC).", "optB86b-vdW relaxation in VASP, 2 runs (4 atoms): 99 to 178 s each on 8 vCPUs (AMD EPYC, Intel Xeon).", "optB86b-vdW relaxation in VASP (20 atoms): 989 s on 16 vCPUs (AMD EPYC).", "optB86b-vdW single point and bands in VASP (20 atoms): 406 s on 32 vCPUs (AMD EPYC).", "LDA relaxation in VASP, 2 runs (4 atoms): 37 to 49 s each on 8 vCPUs (AMD EPYC, Intel Xeon).", "LDA relaxation in VASP (20 atoms): 588 s on 16 vCPUs (Intel Xeon).", "LDA single point and bands in VASP (20 atoms): 313 s on 32 vCPUs (AMD EPYC).", "r²SCAN+rVV10 single points with spin in VASP (20 atoms): 1,698 s on 32 vCPUs (AMD EPYC).", "r²SCAN+rVV10 single points of the layers, together and alone, in VASP (20 atoms): 1,211 s on 32 vCPUs (Intel Xeon).", "HSE06-D3(BJ) single point in VASP (20 atoms): 3,382 s on 32 vCPUs (AMD EPYC)."]}